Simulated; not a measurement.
{"material": "amorphous Hf₀.₈B₀.₂O₁.₉ on GaN", "family": "amorphous insulators on GaN and silicon carbide", "design": {"channel": "GaN", "host": "Hf", "guest": "B", "share": 0.2, "nitrogen": 0}, "what": "one cell of amorphous Hf₀.₈B₀.₂O₁.₉", "formula": "Hf32B8O76", "method": "Quenched from the melt with the learned potential PET-MAD, which also gave the vibrations, and relaxed with its cell in r²SCAN (our DFT code). The gap with vibrations is from one snapshot, so its difference from the gap at rest is noisy. A gap is at Γ. It passes over one filled level for every 20 anions, and up to as many empty ones that are spread over fewer than ten atoms. The optical permittivity is from r²SCAN in VASP.", "check_against_measurements": {"summary": "Barriers for holes were compared with 18 photoemission values from three groups, mostly of simple oxides on GaN. A change of insulator within one group's values was 0.63 eV off, against 1.03 eV for predicting no change, but among the metal oxides alone it was hardly better than predicting no change. Barriers for electrons failed the same check (1.6 eV off, no better than no change), and oxynitrides, the interface's own dipole and the other properties are unchecked.", "properties": {"barrier for holes": {"bar": "missed, with an error in a change of 0.63 eV, where 0.5 was allowed and predicting no change gives 1.03", "least_change_taken_as_resolved": "0.65 eV"}}, "failed": {"barrier for electrons": "an error in a change of 1.63 eV, against a bar of 0.50 and 1.60 for predicting no change"}}, "known_limit": "Against 12 measured cases on GaN and SiC, ten of this method's conduction edges were within about 0.8 eV, as often high as low. MgO's was about 3 eV too low, and that of an oxide of Al and Ti 1.5 eV too high. So a change in the barrier for electrons between insulators was no better than predicting none.", "caveats": ["By our own rule, a cell is partly crystallised if its cations' strongest Bragg peak is over half a perfect crystal's. Glassy ones have 0.15 to 0.4 of it, and some lie between.", "The hybrid's gaps of these glasses can miss those of real films by about 2 eV either way. Silica's is 9.9 eV against a measured 8.9 (Afanas'ev and Stesmans, 2000), and MgO's barriers on GaN are 2.3 eV for holes and 0.1 for electrons, against a measured 1.2 and 2.8 (Supardan and colleagues, 2019)."], "quench_ps": 15.0, "partly_crystallised": false, "density_g_cm3": 7.64, "optical_permittivity_zz": 3.662, "gap_ev": {"r2scan": 4.848, "hse06": 5.985, "dielectric_dependent_pbe0": 6.982, "dielectric_dependent_pbe0_with_vibrations": 6.749}, "cations": {"B": {"anions_around": 3.125, "median_bond_angstrom": 1.386}, "Hf": {"anions_around": 6.438, "median_bond_angstrom": 2.11}}, "largest_force_left_ev_angstrom": 0.029, "structure_from_learned_potential": {"lattice_angstrom": [[11.521, 0.0, 0.0], [0.0, 11.521, 0.0], [0.0, 0.0, 11.521]], "sites_fractional": [["O", 0.8848, 0.7599, 0.0825], ["O", 0.2155, 0.4309, 0.9844], ["O", 0.2564, 0.6969, 0.6587], ["O", 0.4495, 0.3558, 0.2726], ["O", 0.6667, 0.3799, 0.5371], ["O", 0.4871, 0.6318, 0.3777], ["O", 0.151, 0.8585, 0.6906], ["Hf", 0.5527, 0.4487, 0.9595], ["O", 0.5491, 0.2045, 0.6882], ["O", 0.4801, 0.696, 0.1618], ["O", 0.4067, 0.5238, 0.629], ["O", 0.7287, 0.124, 0.7599], ["O", 0.3885, 0.4355, 0.865], ["O", 0.3131, 0.2563, 0.7007], ["Hf", 0.0524, 0.8024, 0.1166], ["O", 0.5304, 0.6292, 0.9392], ["Hf", 0.4362, 0.5329, 0.2287], ["Hf", 0.8128, 0.8223, 0.9356], ["O", 0.7885, 0.6872, 0.8196], ["O", 0.4485, 0.1189, 0.4243], ["O", 0.4457, 0.9954, 0.6609], ["Hf", 0.3884, 0.6671, 0.5217], ["Hf", 0.2299, 0.318, 0.8372], ["Hf", 0.8254, 0.1784, 0.275], ["Hf", 0.4963, 0.9646, 0.4924], ["O", 0.0019, 0.3, 0.1262], ["Hf", 0.3097, 0.9169, 0.2396], ["O", 0.2061, 0.2872, 0.4641], ["O", 0.8378, 0.5635, 0.418], ["B", 0.9098, 0.0216, 0.0443], ["Hf", 0.8675, 0.373, 0.0287], ["Hf", 0.2885, 0.4065, 0.5758], ["O", 0.8867, 0.3027, 0.6404], ["O", 0.9288, 0.0841, 0.141], ["O", 0.5302, 0.06, 0.8828], ["O", 0.1816, 0.2934, 0.2473], ["B", 0.1506, 0.7485, 0.6397], ["O", 0.624, 0.8406, 0.4718], ["O", 0.8789, 0.402, 0.8361], ["O", 0.0295, 0.4249, 0.5318], ["Hf", 0.4087, 0.1206, 0.7806], ["O", 0.6888, 0.635, 0.2129], ["B", 0.703, 0.5242, 0.1732], ["O", 0.5878, 0.4891, 0.7847], ["O", 0.2668, 0.0025, 0.8073], ["B", 0.7397, 0.8044, 0.4684], ["O", 0.6485, 0.2268, 0.3357], ["O", 0.062, 0.2921, 0.8092], ["O", 0.1135, 0.7842, 0.9447], ["Hf", 0.3403, 0.8625, 0.7101], ["Hf", 0.1189, 0.6114, 0.9353], ["Hf", 0.4959, 0.7955, 0.0078], ["B", 0.6646, 0.9954, 0.1896], ["O", 0.2656, 0.5168, 0.2348], ["O", 0.3489, 0.2117, 0.9285], ["O", 0.8077, 0.7901, 0.5615], ["O", 0.8701, 0.317, 0.3822], ["Hf", 0.5698, 0.2468, 0.4963], ["O", 0.6038, 0.4567, 0.155], ["O", 0.4044, 0.4826, 0.0589], ["Hf", 0.586, 0.7701, 0.2919], ["Hf", 0.8632, 0.6416, 0.277], ["O", 0.7604, 0.273, 0.1483], ["O", 0.1901, 0.4481, 0.7209], ["O", 0.0148, 0.7289, 0.2846], ["O", 0.5873, 0.2776, 0.9933], ["Hf", 0.1627, 0.6278, 0.3255], ["B", 0.3242, 0.1823, 0.0453], ["O", 0.0045, 0.1609, 0.3349], ["O", 0.9331, 0.8474, 0.7965], ["O", 0.4644, 0.8996, 0.3269], ["O", 0.8553, 0.5416, 0.6529], ["O", 0.2506, 0.5573, 0.4662], ["Hf", 0.1173, 0.4322, 0.1401], ["O", 0.0015, 0.0728, 0.7788], ["B", 0.3268, 0.4919, 0.9618], ["O", 0.0433, 0.4858, 0.2928], ["Hf", 0.0109, 0.4384, 0.7084], ["O", 0.058, 0.7096, 0.5811], ["O", 0.7273, 0.4798, 0.9699], ["Hf", 0.4376, 0.6142, 0.7881], ["O", 0.4812, 0.7263, 0.6619], ["O", 0.7414, 0.0225, 0.2746], ["O", 0.8177, 0.4928, 0.1723], ["O", 0.3631, 0.8489, 0.5241], ["O", 0.4011, 0.7916, 0.8555], ["Hf", 0.0889, 0.9428, 0.8363], ["O", 0.2593, 0.7644, 0.3079], ["O", 0.418, 0.3287, 0.4877], ["Hf", 0.331, 0.2363, 0.3444], ["O", 0.1272, 0.6388, 0.1165], ["Hf", 0.5734, 0.2627, 0.1774], ["O", 0.9997, 0.9567, 0.999], ["O", 0.2103, 0.1512, 0.0569], ["O", 0.8035, 0.0002, 0.9927], ["O", 0.7665, 0.7753, 0.3547], ["O", 0.8279, 0.2191, 0.9415], ["Hf", 0.8971, 0.207, 0.7819], ["Hf", 0.6691, 0.1232, 0.9515], ["Hf", 0.052, 0.328, 0.3844], ["Hf", 0.9103, 0.7183, 0.679], ["O", 0.4011, 0.1949, 0.1348], ["B", 0.6448, 0.132, 0.6743], ["O", 0.3745, 0.8977, 0.0874], ["O", 0.0235, 0.6016, 0.7893], ["O", 0.0023, 0.4923, 0.0131], ["O", 0.6178, 0.087, 0.1223], ["O", 0.2935, 0.6044, 0.914], ["O", 0.6296, 0.8841, 0.1654], ["Hf", 0.7537, 0.522, 0.8022], ["Hf", 0.1067, 0.1222, 0.1941], ["O", 0.1313, 0.9398, 0.1874], ["O", 0.6479, 0.0871, 0.5621], ["Hf", 0.8272, 0.4214, 0.5131], ["O", 0.2557, 0.0814, 0.2948], ["O", 0.6472, 0.8415, 0.9401]]}, "structure_after_r2scan": {"lattice_angstrom": [[11.581, -0.015, -0.167], [-0.015, 11.426, 0.149], [-0.167, 0.149, 11.526]], "sites_fractional": [["O", 0.8836, 0.7568, 0.0818], ["O", 0.2153, 0.4319, 0.986], ["O", 0.2558, 0.6988, 0.6555], ["O", 0.4572, 0.3511, 0.2793], ["O", 0.6663, 0.3865, 0.5265], ["O", 0.4849, 0.6316, 0.3791], ["O", 0.1472, 0.856, 0.6937], ["Hf", 0.5523, 0.4516, 0.9598], ["O", 0.5499, 0.2075, 0.6858], ["O", 0.4786, 0.6954, 0.161], ["O", 0.4042, 0.5266, 0.6287], ["O", 0.7283, 0.1262, 0.7641], ["O", 0.3851, 0.4376, 0.8674], ["O", 0.3133, 0.2603, 0.7052], ["Hf", 0.052, 0.803, 0.1144], ["O", 0.5259, 0.6315, 0.941], ["Hf", 0.4392, 0.53, 0.2295], ["Hf", 0.812, 0.8212, 0.9316], ["O", 0.7922, 0.6828, 0.8192], ["O", 0.451, 0.1203, 0.4236], ["O", 0.4425, 0.9994, 0.6584], ["Hf", 0.3838, 0.6701, 0.5171], ["Hf", 0.23, 0.3177, 0.8419], ["Hf", 0.8287, 0.1735, 0.2756], ["Hf", 0.4975, 0.964, 0.4936], ["O", 0.0006, 0.2982, 0.1306], ["Hf", 0.3122, 0.917, 0.2371], ["O", 0.2076, 0.2851, 0.4666], ["O", 0.8508, 0.564, 0.413], ["B", 0.9077, 0.019, 0.0443], ["Hf", 0.8669, 0.3749, 0.0301], ["Hf", 0.2891, 0.4043, 0.5792], ["O", 0.8812, 0.3043, 0.6435], ["O", 0.9301, 0.0794, 0.141], ["O", 0.5328, 0.0578, 0.8818], ["O", 0.1823, 0.2908, 0.2497], ["B", 0.148, 0.7477, 0.6398], ["O", 0.624, 0.8396, 0.4719], ["O", 0.8797, 0.4024, 0.8366], ["O", 0.0281, 0.419, 0.5336], ["Hf", 0.4087, 0.1206, 0.7796], ["O", 0.6839, 0.6313, 0.221], ["B", 0.7023, 0.5235, 0.1768], ["O", 0.5828, 0.495, 0.785], ["O", 0.2658, 0.0054, 0.802], ["B", 0.7392, 0.8057, 0.4677], ["O", 0.6534, 0.2192, 0.3361], ["O", 0.0621, 0.2926, 0.813], ["O", 0.1123, 0.7849, 0.9456], ["Hf", 0.3362, 0.8663, 0.7052], ["Hf", 0.1203, 0.6113, 0.9373], ["Hf", 0.4958, 0.7981, 0.0069], ["B", 0.6647, 0.9913, 0.1874], ["O", 0.271, 0.5124, 0.2373], ["O", 0.3511, 0.2065, 0.9297], ["O", 0.8093, 0.7939, 0.5609], ["O", 0.8715, 0.3119, 0.3845], ["Hf", 0.5706, 0.2496, 0.4932], ["O", 0.6056, 0.4541, 0.1543], ["O", 0.406, 0.48, 0.0611], ["Hf", 0.5827, 0.7694, 0.2938], ["Hf", 0.8616, 0.6498, 0.2732], ["O", 0.7615, 0.271, 0.149], ["O", 0.1894, 0.4476, 0.7205], ["O", 0.0176, 0.7302, 0.281], ["O", 0.5858, 0.2776, 0.9938], ["Hf", 0.1652, 0.6263, 0.3195], ["B", 0.3235, 0.1837, 0.0467], ["O", 0.0083, 0.1573, 0.3349], ["O", 0.9319, 0.8488, 0.7944], ["O", 0.4676, 0.9038, 0.3252], ["O", 0.8544, 0.5424, 0.6499], ["O", 0.2477, 0.5575, 0.4656], ["Hf", 0.1202, 0.429, 0.1415], ["O", 0.0003, 0.0748, 0.7799], ["B", 0.327, 0.4927, 0.9638], ["O", 0.0495, 0.4815, 0.292], ["Hf", 0.0111, 0.4393, 0.7082], ["O", 0.0549, 0.7093, 0.581], ["O", 0.7271, 0.4781, 0.9648], ["Hf", 0.4328, 0.6184, 0.7866], ["O", 0.4763, 0.7322, 0.6603], ["O", 0.7452, 0.0154, 0.2708], ["O", 0.8168, 0.4976, 0.1697], ["O", 0.3596, 0.8542, 0.5189], ["O", 0.3994, 0.796, 0.8528], ["Hf", 0.0879, 0.942, 0.8351], ["O", 0.2665, 0.7621, 0.3111], ["O", 0.4172, 0.3293, 0.4918], ["Hf", 0.3305, 0.2368, 0.3475], ["O", 0.1314, 0.6387, 0.1198], ["Hf", 0.5741, 0.2591, 0.1793], ["O", 0.9952, 0.9548, 0.9967], ["O", 0.2069, 0.1632, 0.0564], ["O", 0.8002, 0.9983, 0.9941], ["O", 0.764, 0.7768, 0.355], ["O", 0.8286, 0.2202, 0.9453], ["Hf", 0.8958, 0.2089, 0.787], ["Hf", 0.669, 0.1263, 0.9532], ["Hf", 0.0526, 0.3249, 0.3869], ["Hf", 0.9116, 0.7188, 0.6796], ["O", 0.4005, 0.1952, 0.1376], ["B", 0.6445, 0.1336, 0.6765], ["O", 0.3741, 0.8988, 0.0856], ["O", 0.0271, 0.6022, 0.789], ["O", 0.003, 0.4936, 0.015], ["O", 0.6163, 0.0854, 0.1219], ["O", 0.293, 0.6073, 0.9166], ["O", 0.6258, 0.8806, 0.1615], ["Hf", 0.7509, 0.5193, 0.7962], ["Hf", 0.1069, 0.1224, 0.1946], ["O", 0.1353, 0.9395, 0.1818], ["O", 0.6477, 0.0875, 0.5661], ["Hf", 0.8287, 0.4207, 0.5088], ["O", 0.2574, 0.0796, 0.2953], ["O", 0.6484, 0.8356, 0.9372]]}, "run_times": ["r²SCAN and HSE06 on the channel's crystal in our DFT code (4 atoms): 11 s on 16 vCPUs (Intel Xeon).", "melt, quench and vibrations of the glass with PET-MAD, 6 runs (116 atoms): 1,076 to 4,463 s each on 4 vCPUs (AMD EPYC, Intel Xeon).", "r²SCAN relaxation of the glass in our DFT code, 6 runs (116 atoms): 196 to 1,174 s each on 16 vCPUs (AMD EPYC, Intel Xeon).", "levels of the glass in our DFT code, once with HSE06 and twice with dielectric-dependent PBE0, 6 runs (116 atoms): 834 to 1,668 s each on 16 vCPUs (Intel Xeon).", "melt and quench of the insulator on the channel with PET-MAD, 10 runs (293 atoms): 822 to 1,838 s each on 16 vCPUs (AMD EPYC, Intel Xeon).", "r²SCAN relaxation of the stack in our DFT code, 10 runs (383 atoms): 527 to 938 s each on 16 vCPUs (AMD EPYC, Intel Xeon)."]}